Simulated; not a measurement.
{"formula": "La2Sc3Si4", "space_group": "P2_1/c", "property": "electric field gradients and quadrupole couplings", "method": {"name": "r²SCAN", "program": "dft", "known_error": "In our tests on 74 crystals, 83 quadrupole couplings of various elements lay typically 10% from the measured ones, and within 25% four times in five, though small ones can be far off."}, "notes": ["The gradients are for atoms at rest. Vzz is the tensor's principal value of largest size. A coupling is the size of eQVzz/h, for the isotope's tabulated quadrupole moment Q (Stone, IAEA, INDC(NDS)-0833, 2021). A site's number counts its element's sites in the structure's order."], "caution": "Some of these results are doubtful; see the notes after them.", "structure": {"cell": {"a": 7.557, "b": 7.609, "c": 7.309, "beta": 108.06}, "sites": [["La", "4e", 0.3064, 0.1705, 0.4267], ["Sc", "2a", 0, 0, 0], ["Sc", "4e", 0.2463, 0.675, 0.2472], ["Si", "4e", 0.001, 0.1224, 0.629], ["Si", "4e", 0.4203, 0.5375, 0.6226]], "relaxed_in": "r²SCAN", "starting_structure": "a calculated one from the Alexandria database"}, "values": {"sites": {"La": {"Vzz_1e21_V_per_m2": 10.3, "asymmetry": 0.55, "isotope": "139La", "quadrupole_coupling_size_MHz": 51.2, "highest_NQR_line_MHz": 10.6}, "Sc1": {"Vzz_1e21_V_per_m2": -2.38, "asymmetry": 0.96, "Vzz_axis": "towards a neighbouring Si", "isotope": "45Sc", "quadrupole_coupling_size_MHz": 12.6, "highest_NQR_line_MHz": 2.44}, "Sc2": {"Vzz_1e21_V_per_m2": -0.77, "asymmetry": 0.55, "Vzz_axis": "at 52° to its shortest bond (to Si)", "isotope": "45Sc", "quadrupole_coupling_size_MHz": 4.08, "highest_NQR_line_MHz": 0.847}, "Si1": {"Vzz_1e21_V_per_m2": 3.12, "asymmetry": 0.26}, "Si2": {"Vzz_1e21_V_per_m2": 3.19, "asymmetry": 0.43}}}, "ground_state": {"method": "r²SCAN", "program": "dft", "energy_above_hull_meV_per_atom": 0, "magnetic_order": "none"}, "notes_on_the_results": {"notes": ["At La, Si1 and Si2, a coarser mesh of k-points may change the gradient by up to a quarter, or by 0.04 × 10²¹ V/m² where it is small.", "Where the asymmetry is near 1, Vzz's sign and axis say little."]}, "run_times": {"this_property": ["r²SCAN single point with electric field gradients, 2 runs (18 atoms): 19 s (240 k-points) and 33 s (504 k-points) on 16 vCPUs (AMD EPYC)."]}}